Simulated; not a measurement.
{"formula": "Ba2MgS2Cl2", "space_group": "I4/mmm", "property": "spin–orbit splittings at the band edges", "method": {"name": "r²SCAN with spin–orbit coupling", "program": "dft", "known_error": "In our tests on 11 semiconductors with no atom heavier than tellurium, r²SCAN's split-off energies were typically 5% under the measured ones (in Carrier and Wei, arXiv:cond-mat/0403409), while its gaps are usually too narrow, and its spin splittings have had only one test against measurement (Sakano et al., arXiv:1205.3005)."}, "notes": ["The bands, and so the gap, were made self-consistent with spin–orbit coupling, with no atom moved.", "The crystal has an inversion, which with time reversal keeps every level twofold, so no band's spins are split.", "Coordinates of k are in the reciprocal axes of the conventional cell.", "The remaining notes are on the crystal's structure and ground state.", "The gap in r²SCAN+rVV10 is typically 20 to 30% too narrow, by our tests."], "values": {"r²SCAN_gap_without_the_coupling_eV": 3.04, "r²SCAN_gap_with_the_coupling_eV": 3.04, "valence_top_at": "zone-boundary point k = (0.5, 0.5, 0)", "conduction_bottom_at": "zone-boundary point k = (0, 0, 1)", "valence_spin_splitting_meV": 0, "valence_spin_splitting_coefficient_α_eV_Å": 0, "conduction_spin_splitting_meV": 0, "conduction_spin_splitting_coefficient_α_eV_Å": 0}, "structure": {"cell": {"a": 4.92, "c": 15.854}, "sites": [["Ba", "4e", 0, 0, 0.3755], ["Mg", "2a", 0, 0, 0], ["S", "4c", 0, 0.5, 0], ["Cl", "4e", 0, 0, 0.1781]], "relaxed_in": "r²SCAN+rVV10", "starting_structure": "a calculated one from the Alexandria database"}, "ground_state": {"method": "r²SCAN+rVV10", "program": "dft", "energy_above_hull_meV_per_atom": 63, "magnetic_order": "none"}, "notes_on_the_results": {"notes": ["Without the coupling, neither edge is a threefold level that lies clear of the other bands, so no split-off energy is given."]}, "run_times": {"this_property": ["r²SCAN single point, 2 runs (7 atoms): 5 s (75 k-points) and 8 s (243 k-points) on 4 vCPUs (Intel Xeon).", "r²SCAN single point with band energies, 2 runs (7 atoms, 75 k-points): 7 s (bands at 12 k-points) and 10 s (bands at 39 k-points) on 4 vCPUs (Intel Xeon).", "r²SCAN+SOC single point with band energies (7 atoms, 75 k-points, with a search for the band edges over many further k-points): 7 s on 16 vCPUs (Intel Xeon).", "Together these used 3.9 vCPU-minutes."]}}